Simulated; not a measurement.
{"step": "SiI3N(C(CH3)(NCH3))(CH3)* → Me-amd* + SiI3*", "abbreviations": {"Me-amd": "N,N'-dimethylacetamidinate, C4H9N2"}, "face": "IrSi(011)", "about": "Part of a network of reactions for the thermal atomic layer deposition of IrSi on itself. The slab was cut from the crystal at rev-vdW-DF2's lattice (a = 5.556, b = 3.295, c = 6.265 Å), and is 7.4 Å thick, with its lowest 50% of atoms held and Si outermost. In rev-vdW-DF2 it had the lowest surface energy, by only 1 to 3%, of 38 endings of 9 low-index faces that aren't polar, each in its smallest cell, at chemical potentials midway between those of the film's equilibria with its two neighbouring solids. In rev-vdW-DF2's tests of this slab with Cl, CO and an adatom, a finer k-mesh than the energies' moved an energy of adsorption by up to 0.03 eV (1.6%), and more held layers by 0.07 eV (4.1%), where the percentages are of those energies' mean size.", "method": "Plane-wave PAW DFT in our DFT code. rev-vdW-DF2 made the structures and vibrations, from starts that learned potentials proposed, and r²SCAN+rVV10, optB88-vdW and RPBE are single points on those structures. optB88-vdW is close kin to rev-vdW-DF2, so their agreement shows little, and RPBE has no dispersion, so it binds large fragments too weakly. A star marks what is adsorbed. Each fragment is alone in its cell on a clean face, where a film that grows is crowded and rough. Energies are electronic, with no zero-point energy unless they say so. The slab is Ir48Si48, with its lowest 48 atoms held, in a cell of 1.57 nm² by 27.5 Å, with a dipole correction. Its k-mesh is 2×2 shifted for structures and 2×2 shifted for energies, which are extrapolated from a Gaussian smearing of 0.2 eV. Each energy had a search for lower electronic states. rev-vdW-DF2's also tested for a magnet, and the other methods have spin only where it found one. Wavenumbers are with the slab held still, so by the reduced mass the stretch of a bond to one of its atoms is too low, by up to about half where that atom is much the lighter. Reactants and products are each at their lowest found, and apart, from runs that aren't among those timed here. For a metal complex that any cycle doses, a whole silane, H2, O2, O3 and N2O, that is only among the forms in which it lands from the gas. Free molecules and solids were relaxed in rev-vdW-DF2 too, in cells and meshes of their own, and each method has one cutoff for them and the slab. Atoms count as bonded within 1.22 times the sum of their covalent radii plus 0.1 Å, and hollows of different stacking aren't told apart.", "search": "The learned potential PET-MAD began 36 scans and 80 guesses with the bonds half made, and refined the lowest. Another learned potential climbed from 32 copies of the lowest tops. DFT tried 3 of the lowest paths, and a lower one may exist. Moves between sites and conformers are taken to be faster than the step. One calculator jumped between all these structures, which is the likely cause of any warning on its trajectory's energy.", "known_errors": ["Against 15 barriers of small molecules on Ru, Rh, Ir and NiAl, derived from measurements (three are those of functionals that match molecular beams, one of them RPBE), the mean absolute error was 0.41 eV (46% of the mean size) in rev-vdW-DF2, 0.50 (55%) in r²SCAN+rVV10, 0.35 (39%) in optB88-vdW and 0.16 (18%) in RPBE. On average rev-vdW-DF2 put the 7 from the gas 0.56 eV (77%) too low, the 5 splittings on the surface 0.29 eV (31%) too low and the 3 recombinations 0.28 eV (22%) too high. In rev-vdW-DF2, 29 differences between them of over 0.2 eV (0.87 on average) were 58% off, and 86% had the right sign. So rev-vdW-DF2 missed our pass mark (0.2 eV and 25%, with differences under 50% off and 85% right in sign). RPBE met it. Trends between faces are barely tested. No measured case had a halogen, a precursor or a large ligand, or was on Mo or a silicide.", "A random 162 steps were searched again on PET-MAD alone, about three times as hard and from another seed. In rev-vdW-DF2 its top was over 0.1 eV lower (about 14% of a typical barrier) in 24, and that much higher in 11. Only 10 of the lower ones were converged saddles that lead to the products, and those were at most 0.5 eV lower.", "As a test of the program alone, VASP made r²SCAN+rVV10 single points on the same structures for 1099 steps of smaller fragments without spin. Its barriers differed from our DFT code's by a mean 0.004 eV (0.6% of their mean size), and by at most 0.03."], "outcome": "On the lowest proposed path DFT couldn't converge this step's saddle, so the barrier is only an estimate, which may be too high or too low. The top is no stationary point: DFT relaxed it with its reacting coordinates held where PET-MAD's path was highest, and with springs on any other bond within the adsorbate that was about to part. Its distances from the slab were held too, as a first relaxation slid away from that point or was otherwise unsound. ", "reaction_energy_eV": {"rev-vdW-DF2": -1.99, "r²SCAN+rVV10": -2.19, "optB88-vdW": -1.81, "RPBE": -2.02, "range": "0.38 eV, 19% of their mean size (0.38 eV without RPBE)", "signs": "agree"}, "in_rev-vdW-DF2": {"apart": {"SiI3N(C(CH3)(NCH3))(CH3)*": "N to 1 Si", "Me-amd*": "N to 1 Si (×2)", "SiI3*": "I to 1 Si (×2); Si to 1 Ir"}, "at_the_top": {"bonds_to_the_slab_Å": {"N5–Si(s)": [1.86], "I19–Si(s)": [2.89]}, "own_bonds_Å": {"C1–N5": 1.46, "N5–C6": 1.32, "C6–C7": 1.49, "C6–N11": 1.37, "N11–C12": 1.49, "N11–Si16": 1.87, "Si16–I17": 2.44, "Si16–I18": 2.49, "Si16–I19": 2.52}, "bader_charge_e": -0.12, "bader_charges_e": {"C1": 0.3, "N5": -1.4, "C6": 1.02, "C7": 0.01, "N11": -1.41, "C12": 0.27, "Si16": 1.77, "I17": -0.31, "I18": -0.44, "I19": -0.3}, "work_function_eV": {"clean": 4.95, "with_it": 3.92}, "largest_move_of_a_slab_atom_Å": 0.17, "structure_Å": "C1 0.00 0.00 2.26; H2 0.06 -0.17 3.34; H3 0.92 0.49 1.90; H4 -0.08 -0.97 1.74; N5 -1.19 0.78 1.94; C6 -1.52 1.85 2.65; C7 -0.50 2.53 3.50; H8 -0.38 1.99 4.45; H9 0.47 2.53 2.98; H10 -0.78 3.56 3.74; N11 -2.80 2.29 2.50; C12 -3.89 1.28 2.50; H13 -4.58 1.43 1.65; H14 -4.45 1.35 3.45; H15 -3.46 0.28 2.41; Si16 -3.39 3.95 3.12; I17 -2.16 5.97 2.49; I18 -3.22 3.70 5.59; I19 -5.88 4.11 2.80; Si(s) -1.75 0.87 0.16; Si(s) -6.43 3.89 -0.03"}}, "notes": ["SiI3N(C(CH3)(NCH3))(CH3)* is taken as it lands from the gas, with no full bond from its Si to the slab. A form with one may be much lower, and may be the one in which it lands on another face.", "Past the top further bonds part, to give Me-amd* + SiI2* + I*, so the path doesn't end at the equation's products, and any backward rate follows only from detailed balance.", "In RPBE the reactant lies above the free molecule at this structure, so that method's rates here mean little."], "run_times": ["a search for a fragment's poses with the learned potential PET-MAD (115 atoms): 1,540 s on 16 vCPUs (Intel Xeon).", "a search for a step's saddles with the learned potential PET-MAD (115 atoms): 3,590 s on 16 vCPUs (Intel Xeon).", "rev-vdW-DF2 search for a saddle and its ends in our DFT code, with the learned potential PET-MAD choosing the steps, 2 runs (115 atoms): 8,079 to 8,760 s each on 16 vCPUs (AMD EPYC, Intel Xeon).", "rev-vdW-DF2 relaxation of a slab in our DFT code (96 atoms): 55 s on 16 vCPUs (AMD EPYC).", "rev-vdW-DF2 single point on a slab in our DFT code, with a search for lower electronic states, 3 runs (96 to 115 atoms): 26 to 479 s each on 16 vCPUs (AMD EPYC).", "r²SCAN+rVV10 single point on a slab in our DFT code, with a search for lower electronic states, 2 runs (96 to 115 atoms): 161 to 403 s each on 16 vCPUs (AMD EPYC, Intel Xeon).", "optB88-vdW single point on a slab in our DFT code, with a search for lower electronic states, 2 runs (96 to 115 atoms): 31 to 114 s each on 16 vCPUs (AMD EPYC, Intel Xeon).", "RPBE single point on a slab in our DFT code, with a search for lower electronic states, 2 runs (96 to 115 atoms): 26 to 83 s each on 16 vCPUs (AMD EPYC).", "searches for saddles and their ends with a learned potential, and not DFT (115 atoms): 11 s on one shared H100.", "rev-vdW-DF2 relaxation of a held top in our DFT code, with the learned potential PET-MAD choosing the steps (115 atoms): 124 s on 16 vCPUs (AMD EPYC).", "rev-vdW-DF2 force constants of an adsorbate by finite differences in our DFT code, 4 runs (115 atoms): 837 to 1,909 s each on 16 vCPUs (AMD EPYC, Intel Xeon)."]}